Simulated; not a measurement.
{"title": "Electromigration barriers: the Si adatom on NiSi2(311)", "crystal": {"formula": "NiSi2", "structure": "fluorite", "space group": "Fm-3m (225)", "note": "Which defect holds an excess of Si is unsure. ", "r²SCAN conventional cell's edges in Å, and its angles": [5.386, 5.386, 5.386, 90.0, 90.0, 90.0]}, "face": "An ideal cut, bare and relaxed, with no search for a reconstruction or segregation. It has Si outermost. Of this plane's 3 ideal cuts it's the lowest in r²SCAN, at the exact composition. Those cuts are all between whole layers. A face with only part of its top layer wasn't among them, and can be lower.", "method": "Plane-wave PAW DFT, in a periodic slab of 85 atoms, 8.8 Å thick, with its lowest layers held, about 15 Å of vacuum and a dipole correction, at the perfect crystal's lattice at 0 K, with no spin–orbit coupling or zero-point energy. The learned potential PET-MAD proposed the starting structures, and gives none of the values. Structures and vibrations are r²SCAN's, without spin, with 0.25 eV of Gaussian smearing and k-points about 0.25 Å⁻¹ apart. Energies are single points on an interpolated mesh that is twice as fine, extrapolated from 0.15 eV of smearing to none, each with a search for lower electronic and magnetic states at 0.27 Å⁻¹. PBEsol and RPBE take those structures, scaled to their own volumes of the crystal. The smooth cutoff's middle is 480 eV in r²SCAN and 360 eV in the others. The vibrations of the saddle of hop 1, the saddle of hop 3 and the saddle of hop 6 were run separately, in 22 minutes on an H100, and aren't among its listed runs.", "lab_check": "This method missed its lab check. The main method differed from 11 measured barriers of a metal's own adatom, on faces of Al, Cu, Ir, Rh and W, by 22% on average (9 too high), and gave no value for 1 more. Our limit for passing is 20%. Vacancies, formation energies and compounds' faces are unchecked.", "our_tests": "In r²SCAN, on pure metals, larger slabs moved 47 defects' easiest barriers on average by 5% of their mean size (0.29 eV at most, and 8 by over 10%), their formation energies by 10% (0.22 eV, and 22), and 39 activation energies by 4% (0.28 eV, and 7). Denser k-points moved barriers and activation energies by under 1% on average, and δD's prefactor by up to twofold. Compounds' faces weren't tested so. A search can miss a lower form or route. ", "about": "As this defect travels it carries 1 Si atom with it. A migration barrier is the highest saddle of the lowest route found on which the defect advances without end, over the lowest form that has the same atoms, which needn't lie on that route. How much it carries depends on its number too, so the activation energy adds its formation energy, with atoms taken from or given to the bulk. That is an effective energy at 300 °C, with the chemical potentials that the bulk's single defects set at the exact composition. δD is its number per area in equilibrium, with its vibrations' entropy, times its diffusion coefficient and an atom's volume, on a terrace with no steps or thermal expansion. Neither δD nor the activation energy is given where it forms for under 0.15 eV in this slab, since a face with so cheap a defect wouldn't stay as it was cut. Rates are from classical harmonic transition-state theory, with the forms in equilibrium with each other, and are poor for barriers under about 0.15 eV. All methods use r²SCAN's vibrations of all the free atoms, in which any mode under 0.7 THz counts as that, but for a saddle's unstable one. Diffusion is that of a walk on the listed hops. A hop with no prefactor of its own takes that of r²SCAN's limiting one, and a form with no vibrations of its own takes the entropy of r²SCAN's lowest. The walk's count of parallel paths can be threefold off. The temperatures stand for a working chip, an accelerated test and the hottest step in making its wiring, at zero pressure. The current's force isn't calculated here. Lengths are in Å, volumes in Å³, charges in e and moments in μB. Bader charges are rough, and are left out where the program found their basins unstable.", "search": {"about": "The potential tried the extra atom's hops, alone and in exchange with a neighbour. The defect could have at most two further misplaced atoms or empty sites, within about 5 Å, and no deeper than 1.6 Å. That width left out its displaced neighbours. It sought no saddle over 7 eV. r²SCAN screened the likely hops by single points, and refined the lowest routes by climbing-image elastic bands.", "on the potential": {"forms": 22, "elastic bands": 633}, "in r²SCAN": {"single points": 44, "relaxations": 4, "elastic bands": 6}}, "supercell": [[9.5214, -6.3158, 0.0], [9.5214, 6.3158, 0.0], [0.0, 0.0, 24.0]], "top layers of the clean face, in r²SCAN": {"Si": {"mean Bader charge": 0.23}, "Ni": {"mean Bader charge": -0.82}}, "forms, with energies over each method's lowest": [{"form": 1, "energy, eV": {"r²SCAN": 0.0, "PBEsol": 0.0, "RPBE": 0.0}, "in r²SCAN": {"parts": [{"part": "Si adatom", "height over the top": 0.66, "straight beneath": "Si, 4.6 down", "neighbours": {"Si": "1 at 2.43, 2 at 2.44, 1 at 2.46"}, "Bader charge": 0.1}], "structure": {"elements, in order": "Si25Ni10Si36Ni15", "positions": [[1.9043, 0.5742, 6.5], [11.4256, -1.1484, 7.312], [13.3299, -2.8708, 8.124], [11.4256, -4.5933, 8.936], [0.0, 0.0, 9.7479], [5.7128, 0.5742, 6.5], [15.2342, -1.1484, 7.312], [7.6171, 3.445, 8.124], [5.7128, 1.7225, 8.936], [3.8085, 0.0, 9.7479], [9.5214, 0.5742, 6.5], [9.5214, 5.1674, 7.312], [11.4256, 3.445, 8.124], [9.5214, 1.7225, 8.936], [7.6171, 0.0, 9.7479], [13.3299, 0.5742, 6.5], [3.8085, -1.1484, 7.312], [5.7128, -2.8708, 8.124], [13.3299, 1.7225, 8.936], [11.4256, 0.0, 9.7479], [17.1385, 0.5742, 6.5], [7.6171, -1.1484, 7.312], [9.5214, -2.8708, 8.124], [7.6171, -4.5933, 8.936], [15.2342, 0.0, 9.7479], [3.8085, 1.1483, 7.718], [11.4256, -2.2967, 9.3419], [7.6171, 1.1483, 7.718], [15.2342, -2.2967, 9.3419], [11.4256, 1.1483, 7.718], [9.5214, 4.0191, 9.3419], [15.2342, 1.1483, 7.718], [3.8085, -2.2967, 9.3419], [9.5214, -5.1675, 7.718], [7.6171, -2.2967, 9.3419], [13.3299, -1.7883, 10.574], [11.4256, -3.4874, 11.3619], [3.7951, 1.0402, 12.196], [13.3213, -0.6738, 13.0085], [11.4257, -2.3, 13.8243], [1.9043, 0.4174, 15.3133], [7.6191, 4.5309, 10.5715], [5.7055, 2.8353, 11.3655], [7.602, 1.0375, 12.2058], [17.1498, -0.7008, 12.9817], [15.2479, -2.4648, 13.8909], [7.5845, 2.1936, 14.6617], [5.7095, 0.5229, 15.3054], [11.4256, 4.5573, 10.5289], [9.5153, 2.8241, 11.3407], [11.4257, 1.1018, 12.1617], [1.9043, -0.6913, 12.9509], [9.5415, 3.8411, 13.8829], [11.4256, 2.3313, 14.6107], [9.4922, 0.606, 15.2774], [5.7108, -1.7849, 10.5716], [13.336, 2.8241, 11.3407], [15.2493, 1.0375, 12.2059], [5.7017, -0.7007, 12.9818], [3.7882, -2.4747, 13.8829], [15.2668, 2.1932, 14.662], [13.3596, 0.6061, 15.2772], [9.5213, -1.7883, 10.574], [7.6244, -3.4805, 11.3656], [9.5349, -5.2754, 12.1959], [9.5303, -0.6736, 13.0086], [7.6037, -2.4644, 13.891], [9.4771, -4.1845, 14.6141], [17.1418, 0.5229, 15.3052], [3.8528, 2.1311, 14.6142], [1.9042, 2.804, 15.9282], [1.9043, 0.5359, 10.9416], [13.3179, -2.98, 12.5763], [9.5224, 6.1511, 14.142], [5.7047, 0.5289, 10.9578], [7.6255, 3.3181, 12.5379], [3.8075, -0.1647, 14.1422], [9.5175, 0.5117, 10.968], [11.4256, 3.3688, 12.4565], [7.6047, -0.1642, 14.1447], [13.3338, 0.5118, 10.9679], [5.7044, -2.9977, 12.5383], [11.4259, 0.0305, 14.1404], [17.1466, 0.529, 10.9578], [9.5334, -2.9799, 12.5762], [15.2468, -0.1647, 14.1445]]}}}, {"form": 2, "energy, eV": {"r²SCAN": 0.38, "PBEsol": 0.5, "RPBE": 0.26}, "in r²SCAN": {"parts": [{"part": "Si adatom", "height over the top": 1.03, "straight beneath": "Ni, 2.4 down", "neighbours": {"Si": "1 at 2.35, 2 at 2.40", "Ni": "1 at 2.44"}}], "other atoms far off any site, with that distance": [["Si", 1.14], ["Ni", 0.75]]}}, {"form": 3, "energy, eV": {"r²SCAN": 0.49, "PBEsol": 0.47, "RPBE": 0.46}, "in r²SCAN": {"parts": [{"part": "Si adatom", "height over the top": 1.21, "straight beneath": "Si, 4.3 down", "neighbours": {"Si": "1 at 2.32, 2 at 2.40", "Ni": "1 at 2.59"}}]}}, {"form": 4, "energy, eV": {"r²SCAN": 0.99, "PBEsol": 1.17, "RPBE": 0.91}, "in r²SCAN": {"parts": [{"part": "Si vacancy", "site's depth under the top": 0.6}, {"part": "Si adatom", "height over the top": 0.59, "straight beneath": "Si, 4.4 down", "neighbours": {"Si": "1 at 2.37, 1 at 2.39, 1 at 2.53, 1 at 2.55"}}, {"part": "Si adatom", "height over the top": 1.17, "straight beneath": "Si, 4.2 down", "neighbours": {"Si": "1 at 2.28, 1 at 2.46, 1 at 2.53", "Ni": "1 at 2.61"}}], "the parts' distances from each other": [2.35, 2.14, 2.53]}}], "hops, with energies likewise": [{"hop": 1, "from form": 2, "to form": 3, "moves": ["Si goes 2.28 Å", "Si goes 1.15 Å, from off the sites to Si's site"], "saddle, eV": {"r²SCAN": 1.05, "PBEsol": 0.94, "RPBE": 0.89}, "r²SCAN Vineyard prefactor from form 1, THz": 140.0}, {"hop": 2, "from form": 1, "to form": 1, "moves": ["Si goes 2.37 Å, from off the sites to Si's site", "Si goes 2.37 Å, from Si's site to off the sites"], "saddle, eV": {"r²SCAN": 1.03, "PBEsol": 0.95}, "r²SCAN Vineyard prefactor from form 1, THz": 31.0}, {"hop": 3, "from form": 4, "to form": 1, "moves": ["Si goes 2.13 Å, from off the sites to Si's site"], "saddle, eV": {"r²SCAN": 1.12, "PBEsol": 1.24, "RPBE": 1.02}, "r²SCAN Vineyard prefactor from form 1, THz": 8.2}, {"hop": 4, "from form": 1, "to form": 2, "moves": ["Si goes 2.37 Å", "Si goes 1.27 Å, from Si's site to off the sites"], "saddle, eV": {"r²SCAN": 1.18, "PBEsol": 1.04, "RPBE": 1.06}, "r²SCAN Vineyard prefactor from form 1, THz": 78.0}, {"hop": 5, "from form": 3, "to form": 4, "moves": ["Si goes 2.34 Å, from Si's site to off the sites"], "saddle, eV": {"r²SCAN": 1.19, "PBEsol": 1.23, "RPBE": 1.06}, "r²SCAN Vineyard prefactor from form 1, THz": 11.0}, {"hop": 6, "from form": 3, "to form": 1, "moves": ["Si goes 2.61 Å"], "saddle, eV": {"r²SCAN": 1.33, "PBEsol": 1.25, "RPBE": 1.17}, "r²SCAN Vineyard prefactor from form 1, THz": 64.0}], "directions": {"along [0-11]": {"the hops in one period of r²SCAN's route, each in some orientation and sense": [2], "limiting hop": {"r²SCAN": 2, "PBEsol": 2, "RPBE": 2}, "migration barrier, eV": {"r²SCAN": 1.03, "PBEsol": 0.95}, "rates": {"r²SCAN unstable mode, i THz": 1.8, "r²SCAN Vineyard prefactor from form 1, in the fixed cell, THz": 31.0, "log10 of the passages over one such saddle each way, per second, over the number of defects in the lowest form": {"100 °C": {"r²SCAN": -0.4, "PBEsol": 0.7, "RPBE": 2.0, "spread": 2.4}, "300 °C": {"r²SCAN": 4.4, "PBEsol": 5.1, "RPBE": 6.0, "spread": 1.6}, "400 °C": {"r²SCAN": 5.8, "PBEsol": 6.4, "RPBE": 7.1, "spread": 1.3}}}, "log10 of the defect's own diffusion coefficient at 300 °C, in cm²/s": {"r²SCAN": -10.4, "PBEsol": -9.7, "RPBE": -8.8}, "limiting saddle, in r²SCAN": {"moving atoms": [{"element": "Si", "off the straight line": 0.24, "neighbours": {"Si": "1 at 2.31, 1 at 2.33, 1 at 2.36, 1 at 2.74", "Ni": "1 at 2.75"}, "Bader charge": -0.07}, {"element": "Si", "off the straight line": 0.24, "neighbours": {"Si": "1 at 2.31, 1 at 2.33, 1 at 2.36, 1 at 2.74", "Ni": "1 at 2.75"}, "Bader charge": -0.07}], "structure": {"elements, in order": "Si25Ni10Si36Ni15", "positions": [[1.9043, 0.5742, 6.5], [11.4256, -1.1484, 7.312], [13.3299, -2.8708, 8.124], [11.4256, -4.5933, 8.936], [0.0, 0.0, 9.7479], [5.7128, 0.5742, 6.5], [15.2342, -1.1484, 7.312], [7.6171, 3.445, 8.124], [5.7128, 1.7225, 8.936], [3.8085, 0.0, 9.7479], [9.5214, 0.5742, 6.5], [9.5214, 5.1674, 7.312], [11.4256, 3.445, 8.124], [9.5214, 1.7225, 8.936], [7.6171, 0.0, 9.7479], [13.3299, 0.5742, 6.5], [3.8085, -1.1484, 7.312], [5.7128, -2.8708, 8.124], [13.3299, 1.7225, 8.936], [11.4256, 0.0, 9.7479], [17.1385, 0.5742, 6.5], [7.6171, -1.1484, 7.312], [9.5214, -2.8708, 8.124], [7.6171, -4.5933, 8.936], [15.2342, 0.0, 9.7479], [3.8085, 1.1483, 7.718], [11.4256, -2.2967, 9.3419], [7.6171, 1.1483, 7.718], [15.2342, -2.2967, 9.3419], [11.4256, 1.1483, 7.718], [9.5214, 4.0191, 9.3419], [15.2342, 1.1483, 7.718], [3.8085, -2.2967, 9.3419], [9.5214, -5.1675, 7.718], [7.6171, -2.2967, 9.3419], [13.3299, -1.7628, 10.5405], [11.4295, -3.4897, 11.3569], [3.8085, 1.0822, 12.1374], [13.33, -0.6542, 13.0039], [11.4434, -2.304, 13.7647], [1.82, 0.1634, 15.4736], [7.6166, 4.5237, 10.5831], [5.7089, 2.826, 11.3567], [7.6027, 1.0122, 12.212], [17.1408, -0.6949, 13.0009], [15.2168, -2.3038, 13.7646], [7.628, 2.0714, 14.6165], [5.7962, 0.1642, 15.4734], [11.428, 4.5563, 10.542], [9.5256, 2.84, 11.37], [11.4307, 1.1198, 12.1793], [1.934, -0.6396, 12.9795], [9.5469, 3.8148, 13.8752], [11.4243, 2.3041, 14.6473], [9.5218, 0.5598, 15.2879], [5.7105, -1.7594, 10.5419], [13.33, 2.8305, 11.3286], [15.2291, 1.1199, 12.1793], [5.6832, -0.6395, 12.9795], [3.8087, -2.3416, 13.8924], [15.2355, 2.3046, 14.6477], [13.3298, 0.632, 15.2788], [9.5219, -1.7923, 10.5833], [7.613, -3.4757, 11.3701], [9.5358, -5.3038, 12.212], [9.5188, -0.6949, 13.0013], [7.5912, -2.5004, 13.8754], [9.5103, -4.2452, 14.6168], [17.1382, 0.5595, 15.2879], [4.9736, 2.3083, 15.2348], [2.6427, 2.3074, 15.2349], [1.8973, 0.5315, 10.9368], [13.33, -2.939, 12.5112], [9.5047, 6.0831, 14.1617], [5.7197, 0.5314, 10.9369], [7.6044, 3.3088, 12.5824], [3.8086, 0.0563, 14.1689], [9.5217, 0.5238, 10.9753], [11.4627, 3.3948, 12.5017], [7.6335, -0.2317, 14.162], [13.3299, 0.5186, 10.9612], [5.676, -2.9208, 12.5015], [11.4226, -0.0254, 14.1316], [17.1381, 0.524, 10.9752], [9.5339, -3.0072, 12.5832], [15.2373, -0.025, 14.1317]]}}}, "across [0-11]": {"the hops in one period of r²SCAN's route, each in some orientation and sense": [5, 3, 4, 1], "limiting hop": {"r²SCAN": 5, "PBEsol": 3, "RPBE": 4}, "migration barrier, eV": {"r²SCAN": 1.19, "PBEsol": 1.24, "RPBE": 1.06, "spread": "0.17 eV, or 15% of their mean size"}, "rates": {"r²SCAN unstable mode, i THz": 3.0, "r²SCAN Vineyard prefactor from form 1, in the fixed cell, THz": 11.0, "prefactor in a method with another limiting hop or lowest form, from r²SCAN's vibrations of those, as used, THz": {"PBEsol": 8.2, "RPBE": 78.0}, "log10 of the passages over one such saddle each way, per second, over the number of defects in the lowest form": {"100 °C": {"r²SCAN": -3.0, "PBEsol": -3.8, "RPBE": -0.5, "spread": 3.3}, "300 °C": {"r²SCAN": 2.6, "PBEsol": 2.1, "RPBE": 4.5, "spread": 2.4}, "400 °C": {"r²SCAN": 4.1, "PBEsol": 3.7, "RPBE": 5.9, "spread": 2.2}}}, "log10 of the defect's own diffusion coefficient at 300 °C, in cm²/s": {"r²SCAN": -11.6, "PBEsol": -11.3, "RPBE": -10.4}, "limiting saddle, in r²SCAN": {"moving atoms": [{"element": "Si", "off the straight line": 0.32, "neighbours": {"Si": "1 at 2.31, 1 at 2.35, 1 at 2.44, 1 at 2.54"}, "Bader charge": -0.28}], "structure": {"elements, in order": "Si25Ni10Si36Ni15", "positions": [[1.9043, 0.5742, 6.5], [11.4256, -1.1484, 7.312], [13.3299, -2.8708, 8.124], [11.4256, -4.5933, 8.936], [0.0, 0.0, 9.7479], [5.7128, 0.5742, 6.5], [15.2342, -1.1484, 7.312], [7.6171, 3.445, 8.124], [5.7128, 1.7225, 8.936], [3.8085, 0.0, 9.7479], [9.5214, 0.5742, 6.5], [9.5214, 5.1674, 7.312], [11.4256, 3.445, 8.124], [9.5214, 1.7225, 8.936], [7.6171, 0.0, 9.7479], [13.3299, 0.5742, 6.5], [3.8085, -1.1484, 7.312], [5.7128, -2.8708, 8.124], [13.3299, 1.7225, 8.936], [11.4256, 0.0, 9.7479], [17.1385, 0.5742, 6.5], [7.6171, -1.1484, 7.312], [9.5214, -2.8708, 8.124], [7.6171, -4.5933, 8.936], [15.2342, 0.0, 9.7479], [3.8085, 1.1483, 7.718], [11.4256, -2.2967, 9.3419], [7.6171, 1.1483, 7.718], [15.2342, -2.2967, 9.3419], [11.4256, 1.1483, 7.718], [9.5214, 4.0191, 9.3419], [15.2342, 1.1483, 7.718], [3.8085, -2.2967, 9.3419], [9.5214, -5.1675, 7.718], [7.6171, -2.2967, 9.3419], [13.336, -1.774, 10.56], [11.4305, -3.4811, 11.3752], [3.8082, 1.0894, 12.1979], [13.3254, -0.6392, 13.0157], [11.444, -2.2393, 13.7225], [2.503, 2.4077, 15.2174], [1.8054, 0.0729, 15.3591], [7.621, 4.5347, 10.5614], [5.6963, 2.8264, 11.3635], [7.5874, 1.0314, 12.2047], [17.097, -0.7133, 12.9953], [15.2459, -2.3829, 13.8283], [7.513, 2.2231, 14.6403], [5.722, 0.5386, 15.2198], [11.4308, 4.5577, 10.533], [9.524, 2.823, 11.3426], [11.4261, 1.0973, 12.1661], [1.9067, -0.6898, 12.9308], [9.5309, 3.7805, 13.8334], [11.4159, 2.3188, 14.6389], [9.4506, 0.6693, 15.2886], [5.7084, -1.7652, 10.5364], [13.3351, 2.8219, 11.32], [15.2447, 1.0915, 12.1938], [5.6641, -0.668, 12.9615], [3.8091, -2.4425, 13.8873], [15.2683, 2.2939, 14.6292], [13.3128, 0.6498, 15.2701], [9.5181, -1.8043, 10.5956], [7.6253, -3.475, 11.3704], [9.54, -5.3022, 12.2356], [9.4823, -0.6636, 13.0225], [7.559, -2.444, 13.8785], [9.5611, -4.2527, 14.6836], [17.1681, 0.5177, 15.3291], [3.7383, 0.8988, 16.5231], [1.9014, 0.5472, 10.9368], [13.3443, -2.9305, 12.557], [9.4769, 6.0376, 14.1533], [5.7065, 0.527, 10.935], [7.6202, 3.3129, 12.509], [3.773, -0.0883, 14.1543], [9.5144, 0.5055, 10.975], [11.4548, 3.3593, 12.4704], [7.5783, -0.168, 14.166], [13.3329, 0.516, 10.9627], [5.6858, -2.9453, 12.4826], [11.3859, 0.0084, 14.1435], [17.1478, 0.526, 10.9772], [9.5175, -2.9902, 12.6286], [15.2302, -0.0427, 14.1671]]}}}}, "for reference, copper's adatom on (111), calculated alike": {"migration barrier, eV": {"r²SCAN": 0.05, "PBEsol": 0.05, "RPBE": 0.05}, "activation energy, with its formation, eV": {"r²SCAN": 0.94, "PBEsol": 0.99, "RPBE": 0.75}}, "doubts": ["In r²SCAN the Ni vacancy on (311) forms for under 0.15 eV, so in equilibrium this face wouldn't stay as it was cut.", "In r²SCAN the Si vacancy on (311) forms for under 0.15 eV, so in equilibrium this face wouldn't stay as it was cut.", "Some of these results are doubtful; see the notes after them."], "notes_on_the_results": {"doubts": ["The potential's search left paths untried or unsettled that might be lower.", "On the potential it also had a lower form that was too wide, deep or tangled to be followed.", "In r²SCAN the Si adatom on (311) forms for under 0.15 eV, so in equilibrium this face wouldn't stay as it was cut."]}, "run_times": ["r²SCAN relaxation of the crystal, and its stresses in each functional, in the DFT code (3 atoms): 18 s on 16 vCPUs (AMD EPYC).", "r²SCAN relaxation of the clean face in the DFT code (17 atoms): 28 s on 16 vCPUs (Intel Xeon).", "r²SCAN relaxation, 5 runs (85 to 86 atoms): 33 to 202 s each on 16 vCPUs (AMD EPYC, Intel Xeon).", "r²SCAN single point, with a search for lower electronic states, in the DFT code, 11 runs (85 to 86 atoms): 21 to 29 s each on one H100.", "PBEsol single point, with a search for lower electronic states, in the DFT code, 11 runs (85 to 86 atoms): 13 to 33 s each on one H100.", "RPBE single point, with a search for lower electronic states, in the DFT code, 11 runs (85 to 86 atoms): 13 to 24 s each on one H100.", "r²SCAN vibrations in the DFT code (85 atoms): 64 s on one H100.", "search for forms and paths on a learned potential (86 atoms): 4,573 s on 16 vCPUs (AMD EPYC).", "r²SCAN single points on proposed structures in the DFT code, 8 runs (86 atoms): 187 to 838 s each on 16 vCPUs (AMD EPYC, Intel Xeon).", "r²SCAN climbing-image elastic band in the DFT code, 6 runs (86 atoms): 779 to 1,544 s each on 16 vCPUs (Intel Xeon).", "r²SCAN vibrations, for some of the atoms, in the DFT code, 12 runs (86 atoms): 119 to 148 s each on one H100."]}